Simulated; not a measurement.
{"molecule": "RuHF3", "what": "The cross section and rate for the ionisation of trifluorohydridoruthenium by electrons, with its polarisability, in the gas", "formula": "HF3Ru", "about": "Each species is calculated as one molecule in vacuum, in its lowest form found. Molecules are chosen to fill series, and some have never been made.", "series": ["The ions of MHF3, in the gas", "The ions of RuF3X, in the gas", "The ions of RuH₄₋ₙFₙ, in the gas", "The ions of RuHFₙ, in the gas"], "method": {"structure": "The lowest form found of the neutral, a singlet, from starts that the learned potential OrbMol-v2 proposed. It was relaxed in ωB97X-D3(BJ), in PySCF.", "cross_section": "The binary-encounter-Bethe (BEB) model of Kim and Rudd (Phys. Rev. A 50, 3954), a formula with no fitted constant, on the binding and kinetic energies of Hartree–Fock orbitals from PySCF 2.15.1. Those are in def2-TZVP. The level with the largest share (98%) of the orbital that ωB97X-D3(BJ)'s ion lacks is moved to ωB97M-V's vertical ionisation energy, as is any that lies above that, and the others keep Hartree–Fock's energies, which are often too deep. The rates depend strongly on those levels, so they're rougher than the peak. It's the total over all the ions that a collision gives, but leaves out excitation followed by autoionisation. Orbitals of like energies are listed together. Atoms beyond Ne have that basis uncontracted, and SBKJC core potentials, after Huo and Kim (Chem. Phys. Lett. 319, 576). Ionisation from those cores is left out.", "on_G₀W₀'s_levels": "The same sum, on ωB97X-D3(BJ)'s orbitals in that basis, with their binding energies from PySCF's G₀W₀ (density-fitted, by analytic continuation), and with no level moved. Each estimates a band of the photoelectron spectrum, without spin–orbit coupling, though beyond about 20 eV a real band often breaks up into satellites. Levels that DFT puts deeper than 40 eV only keep DFT's energies, and are marked so. A level's make-up is Löwdin's, in the free atoms' orbitals.", "dipole_and_polarisability": "ωB97M-V without its VV10 term, in PySCF, with all electrons in x2c-TZVPPall and diffuse functions. The polarisability is the electronic part alone, from the dipole in small static fields."}, "checks_against_measurements": ["On 1 measured peak cross section of a transition metal's compound, BEB on Hartree–Fock's levels is off by 0.30 Å² (2.0%), but that is too few to judge. BEB on G₀W₀'s levels is off by 9.7%.", "The rates, and the cross sections away from the peak, aren't checked.", "On 23 measured first photoelectron bands of transition metals' compounds (mostly closed shells), G₀W₀ is off by a mean of 0.25 eV (2.6%) and at most 0.7 eV, which passes the limit of 5% that was set beforehand. Their deeper levels aren't checked.", "On 16 measured polarisabilities (of hydrides, halides, three metallocenes and OsO4), ωB97M-V is off by a mean of 0.31 Å³ (3.6%), which passes the limit of 6% that was set beforehand, as do its trends. It had no case like this one, so this counts as unchecked."], "doubts": ["Some of these results are doubtful; see the notes after them."], "vertical_ionisation_energy_eV": {"ωB97M-V": 10.9, "PBE0-D3(BJ)": 10.66, "r²SCAN-D4": 10.24, "B2GP-PLYP-D3(BJ)": 10.64, "CCSD(T)": 10.75}, "Hartree–Fock_orbitals_[binding_eV,kinetic_eV,electrons]": [[14.1, 87.6, 4, "moved to the ionisation energy"], [15.1, 38.7, 2], [17.6, 83.5, 6], [18.2, 82.5, 2], [19.2, 78.1, 6], [19.7, 75.2, 4], [42.6, 106.8, 6], [65.0, 60.4, 6], [92.5, 37.6, 2], [715.7, 1013.4, 6]], "BEB_cross_section_Å²": {"12 eV": 0.117, "15 eV": 0.451, "20 eV": 1.35, "30 eV": 3.72, "50 eV": 6.16, "70 eV": 7.16, "100 eV": 7.63, "200 eV": 6.98, "500 eV": 4.61, "1000 eV": 2.94}, "its_peak": {"eV": 110, "Å²": 7.65}, "BEB_rate_coefficient_for_Maxwellian_electrons_m³_per_s": {"kT = 2 eV": {"value": 7.2e-17, "with_the_methods'_highest_and_lowest_ionisation_energies": [7.2e-17, 1.1e-16]}, "kT = 3 eV": {"value": 6.9e-16, "with_the_methods'_highest_and_lowest_ionisation_energies": [6.9e-16, 8.9e-16]}, "kT = 5 eV": {"value": 5.5e-15, "with_the_methods'_highest_and_lowest_ionisation_energies": [5.5e-15, 6.3e-15]}, "kT = 10 eV": {"value": 3.6e-14, "with_the_methods'_highest_and_lowest_ionisation_energies": [3.6e-14, 3.9e-14]}}, "on_G₀W₀'s_levels": {"G₀W₀_levels_[binding_eV,kinetic_eV,electrons,make-up]": [[10.9, 85.7, 4, "71% Ru 4d, 28% F 2p"], [14.0, 41.2, 2, "45% H 1s, 32% Ru 4d"], [15.1, 86.5, 2, "100% F 2p"], [15.5, 83.9, 6, "98% F 2p"], [16.3, 75.4, 4, "72% F 2p, 28% Ru 4d"], [16.8, 80.5, 2, "75% F 2p, 20% Ru 4d"], [17.3, 78.5, 4, "70% F 2p, 27% Ru 4d"], [36.5, 108.3, 6, "93% F 2s"], [55.7, 60.3, 2, "99% Ru 4p", "DFT's"], [57.1, 60.4, 4, "98% Ru 4p", "DFT's"], [80.1, 37.6, 2, "97% Ru 4s", "DFT's"], [674.3, 1012.9, 6, "100% F 1s", "DFT's"]], "BEB_cross_section_Å²": {"12 eV": 0.114, "15 eV": 0.503, "20 eV": 2.08, "30 eV": 4.83, "50 eV": 7.53, "70 eV": 8.6, "100 eV": 9.03, "200 eV": 8.11, "500 eV": 5.28, "1000 eV": 3.34}, "its_peak": {"eV": 104, "Å²": 9.04}, "BEB_rate_coefficient_for_Maxwellian_electrons_m³_per_s": {"kT = 2 eV": 8.6e-17, "kT = 3 eV": 9e-16, "kT = 5 eV": 7.4e-15, "kT = 10 eV": 4.7e-14}, "agreement": "Its first level, at 10.94 eV, is within 1% of ωB97M-V's vertical ionisation energy without its spin–orbit shift. Its peak is 18% above that on Hartree–Fock's levels, and its rate at kT = 3 eV is 30% above theirs."}, "in_ωB97M-V": {"dipole_moment_D": 0.01, "mean_polarisability_Å³": 5.56}, "atoms_in_ωB97X-D3(BJ)_Å": "Ru 0.000 0.000 0.000; H -0.332 0.274 1.450; F -1.535 -0.880 -0.381; F 0.155 1.735 -0.492; F 1.502 -0.955 0.327", "notes_on_the_results": {"doubts": ["The methods disagree on the spin of RuHF3: the triplet is lower in PBE0-D3(BJ) and r²SCAN-D4, by up to 0.10 eV. The relaxed RuHF3 is taken as the singlet in every method."]}, "run_times": ["ωB97X-D3(BJ) relaxations of a neutral species, with its vibrations, and its single points in four functionals and with spin–orbit coupling, and its ions at that structure, its Hartree–Fock orbitals and its dipole in small fields, in PySCF (5 atoms): 646 s on 4 vCPUs (Intel Xeon).", "a repeat of a neutral's Hartree–Fock orbitals, in PySCF (5 atoms): 12 s on 16 vCPUs (AMD EPYC).", "ωB97X-D3(BJ) single points of a neutral and its cation, with the neutral's Hartree–Fock orbitals and G0W0 levels, in PySCF (5 atoms): 36 s on 4 vCPUs (Intel Xeon)."]}